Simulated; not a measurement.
{"formula": "Mg3NF3", "space_group": "Pm-3m", "property": "Seebeck coefficient against doping and temperature", "of": {"carriers": "holes"}, "method": {"name": "Boltzmann equation at a constant relaxation time, on r²SCAN's bands with spin–orbit coupling", "program": "The DFT code and BoltzTraP2 26.3.1"}, "notes": ["BoltzTraP2 interpolated the bands from 53 k-points that symmetry leaves distinct, and misses further points near the edges by about 1 meV.", "Each mass is that of one parabolic band with as many holes and the same conductivity or Seebeck coefficient.", "While one sign of carrier conducts, the coefficient depends on how the relaxation time changes with energy, and not on its length. The second set of values has scattering in proportion to the density of states, which in doped crystals missed measurements by more, nearly always falling short, and sometimes had the wrong sign.", "Doping only moves the Fermi level in the static crystal's bands, which is crude at 10²¹ per cm³. Phonon drag and polarons are left out, and whether the crystal can be so doped or so heated isn't calculated.", "The remaining notes are on the crystal's structure and ground state.", "The gap in r²SCAN is typically 20 to 30% too narrow, by our tests."], "caution": "Some of these results are doubtful; see the notes after them.", "values": {"net_doping_per_cm3": [1e+18, 1e+19, 1e+20, 1e+21], "seebeck_coefficient_microvolt_per_K": {"300 K": [675, 477, 283, 115], "600 K": [781, 583, 386, 203], "900 K": [852, 654, 456, 267]}, "seebeck_coefficient_with_scattering_by_density_of_states_microvolt_per_K": {"300 K": [610, 412, 222, 68], "600 K": [706, 508, 311, 128], "900 K": [768, 569, 372, 182]}, "conductivity_over_relaxation_time_1e18_per_ohm_m_s": {"300 K": [0.012, 0.12, 1.2, 11], "600 K": [0.01, 0.1, 1.0, 9.8], "900 K": [0.0086, 0.086, 0.86, 8.2]}, "fermi_level_below_the_valence_band_top_eV": {"300 K": [-0.14, -0.08, -0.01, 0.08], "600 K": [-0.34, -0.22, -0.09, 0.04], "900 K": [-0.57, -0.39, -0.21, -0.02]}, "conductivity_mass_in_electron_masses": {"300 K": [2.3, 2.3, 2.3, 2.5], "600 K": [2.7, 2.7, 2.7, 2.9], "900 K": [3.3, 3.3, 3.3, 3.4]}, "seebeck_mass_in_electron_masses": {"300 K": [4.1, 4.1, 4.1, 4.3], "600 K": [4.6, 4.6, 4.7, 4.9], "900 K": [5.4, 5.4, 5.4, 5.6]}, "highest_power_factor_over_relaxation_time_1e10_W_per_m_K2_s": {"300 K": 15, "600 K": 40, "900 K": 58}, "doping_at_that_power_factor_per_cm3": {"300 K": 7e+20, "600 K": 1e+21, "900 K": 1e+21}, "seebeck_coefficient_at_that_power_factor_microvolt_per_K": {"300 K": 134, "600 K": 203, "900 K": 267}, "gap_of_these_bands_eV": 4.47}, "structure": {"cell": {"a": 4.205}, "sites": [["Mg", "3c", 0, 0.5, 0.5], ["N", "1b", 0.5, 0.5, 0.5], ["F", "3d", 0.5, 0, 0]], "relaxed_in": "r²SCAN", "starting_structure": "a measured one from the Crystallography Open Database"}, "ground_state": {"method": "r²SCAN", "program": "dft", "energy_above_hull_meV_per_atom": 0, "magnetic_order": "none"}, "notes_on_the_results": {"notes": ["The bands have a gap of 4.47 eV, against a gap of 4.47 eV without spin–orbit coupling.", "Within 0.3 eV of their top, the valence bands have maxima at Γ (one valley, shared by 3 bands).", "The highest power factor is sought among the dopings of 10¹⁷ to 10²¹ per cm³ that give the coefficient the carriers' own sign, and leave the Fermi level within 0.5 eV of the gap. At 600 and 900 K it is still rising at one of those limits."], "on_the_method": {"known_error": "In our only tests with gaps over 1 eV in r²SCAN, on three oxides and TiCoSb, whose gaps reach 2.2 eV, it fell short of all 14 measured coefficients, typically by a third."}}, "run_times": {"this_property": ["r²SCAN+SOC single point with band energies, 3 runs (7 atoms, 128 k-points): from 6 s (bands at 8 k-points) to 12 s (bands at 37 k-points) on 4 vCPUs (AMD EPYC), summing to 27 s.", "BoltzTraP2, band interpolation and Boltzmann transport (7 atoms, 4 bands, 53 irreducible k-points): 8 s on 4 vCPUs (AMD EPYC).", "BoltzTraP2, band interpolation and search for valleys (7 atoms, 4 bands, 53 irreducible k-points): 4 s on 4 vCPUs (AMD EPYC).", "Together these used 2.6 vCPU-minutes."]}}